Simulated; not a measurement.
{"formula": "U2SiO8·2H2O", "space_group": "Fddd", "property": "Seebeck coefficient against doping and temperature", "of": {"carriers": "electrons"}, "method": {"name": "Boltzmann equation at a constant relaxation time, on HSE06's bands with spin–orbit coupling, as our own script fitted them to its levels and r²SCAN's", "program": "The DFT code and BoltzTraP2 26.3.1", "known_error": "In our only tests with gaps over 1 eV in r²SCAN, on three oxides and TiCoSb, whose gaps reach 2.2 eV, it fell short of all 14 measured coefficients, typically by a third. Our checks add no k-points between the lines that a note describes, so a value can occasionally be off by several times what they show, above all where many bands cross near an edge, as in a supercell."}, "notes": ["Each mass is that of one parabolic band with as many electrons and the same conductivity or Seebeck coefficient.", "While one sign of carrier conducts, the coefficient depends on how the relaxation time changes with energy, and not on its length. The second set of values has scattering in proportion to the density of states, which in doped crystals missed measurements by more, nearly always falling short, and sometimes had the wrong sign.", "Doping only moves the Fermi level in the static crystal's bands, which is crude at 10²¹ per cm³. Phonon drag and polarons are left out, and whether the crystal can be so doped or so heated isn't calculated.", "The remaining notes are on the crystal's structure and ground state.", "Where empty 5f levels set the gap, that in r²SCAN can be far narrower than a hybrid functional's, and we haven't tested it against measurement.", "With spin–orbit coupling a gap in r²SCAN is usually too narrow, so it needn't be nearer the real one than the gap without."], "caution": "Some of these results are doubtful; see the notes after them.", "values": {"net_doping_per_cm3": [1e+18, 1e+19, 1e+20, 1e+21], "seebeck_coefficient_microvolt_per_K": {"300 K": [-772, -574, -376, -180], "600 K": [-823, -624, -426, -226], "900 K": [-845, -647, -448, -248]}, "seebeck_coefficient_with_scattering_by_density_of_states_microvolt_per_K": {"300 K": [-741, -542, -346, -164], "600 K": [-801, -602, -404, -205], "900 K": [-826, -627, -428, -228]}, "seebeck_coefficient_by_axis_microvolt_per_K": {"a": {"300 K": [-782, -584, -386, -189], "600 K": [-831, -633, -434, -235], "900 K": [-851, -653, -454, -254]}, "b": {"300 K": [-780, -582, -384, -185], "600 K": [-824, -626, -427, -227], "900 K": [-845, -647, -448, -248]}, "c": {"300 K": [-680, -482, -282, -73], "600 K": [-734, -535, -336, -132], "900 K": [-774, -576, -377, -176]}}, "conductivity_over_relaxation_time_1e18_per_ohm_m_s": {"300 K": [0.0018, 0.018, 0.17, 1.6], "600 K": [0.0012, 0.012, 0.12, 1.2], "900 K": [0.00089, 0.0089, 0.088, 0.84]}, "conductivity_over_relaxation_time_by_axis_1e18_per_ohm_m_s": {"a": {"300 K": [0.0016, 0.016, 0.16, 1.5], "600 K": [0.0012, 0.012, 0.12, 1.2], "900 K": [0.00092, 0.0092, 0.092, 0.88]}, "b": {"300 K": [0.0032, 0.032, 0.32, 3.0], "600 K": [0.0023, 0.023, 0.23, 2.2], "900 K": [0.0017, 0.017, 0.17, 1.6]}, "c": {"300 K": [0.00048, 0.0048, 0.046, 0.29], "600 K": [0.00016, 0.0016, 0.015, 0.12], "900 K": [7.8e-05, 0.00078, 0.0077, 0.064]}}, "fermi_level_above_the_conduction_band_bottom_eV": {"300 K": [-0.18, -0.12, -0.06, 0.01], "600 K": [-0.41, -0.29, -0.17, -0.04], "900 K": [-0.65, -0.47, -0.29, -0.11]}, "conductivity_mass_in_electron_masses": {"300 K": [16, 16, 16, 18], "600 K": [23, 23, 23, 24], "900 K": [32, 32, 32, 34]}, "seebeck_mass_in_electron_masses": {"300 K": [8.6, 8.6, 8.6, 8.0], "600 K": [6.4, 6.4, 6.4, 6.0], "900 K": [5.1, 5.1, 5.1, 4.8]}, "highest_power_factor_over_relaxation_time_1e10_W_per_m_K2_s": {"300 K": 5.2, "600 K": 5.9, "900 K": 5.2}, "doping_at_that_power_factor_per_cm3": {"300 K": 1e+21, "600 K": 1e+21, "900 K": 1e+21}, "seebeck_coefficient_at_that_power_factor_microvolt_per_K": {"300 K": -183, "600 K": -226, "900 K": -248}, "gap_of_these_bands_eV": 3.78}, "structure": {"origin_choice": 2, "cell": {"a": 8.092, "b": 11.398, "c": 18.774}, "sites": [["U", "16g", 0.125, 0.125, 0.2938], ["H", "32h", 0.0365, 0.0935, 0.4505], ["Si", "8a", 0.125, 0.125, 0.125], ["O", "16g", 0.125, 0.125, 0.4212], ["O", "32h", 0.023, 0.0443, 0.0682], ["O", "32h", 0.0629, 0.2915, 0.5447]], "relaxed_in": "r²SCAN", "starting_structure": "a measured one from the Crystallography Open Database"}, "ground_state": {"method": "r²SCAN", "program": "dft", "energy_above_hull_meV_per_atom": 4, "magnetic_order": "none"}, "notes_on_the_results": {"notes": ["Those differ slightly, which adds to the error of any difference between the runs, and can by itself fail a check.", "The electrons are so heavy that they may hop rather than move in bands, which the calculation assumes.", "The bands are r²SCAN's, corrected by a fit to HSE06's own levels at 46 k-points. Near the edges the fit misses a point that is left out of it by about 7 meV, on average.", "The bands have a gap of 3.78 eV, against a gap of 2.03 eV in r²SCAN with spin–orbit coupling. HSE06 places f bands only roughly, so these results would be unreliable if the narrow f bands of U lay near a band edge, which this calculation doesn't tell.", "Within 0.3 eV of their bottom, the conduction bands have minima at Γ (one valley), at the zone-boundary point k = (0, 0, 1) (one valley, 0.04 eV higher), at Γ (one valley, 0.13 eV higher), at the zone-boundary point k = (0, 0, 1) (one valley, 0.14 eV higher) and further off at other points. Here k is in the reciprocal axes of the conventional cell. Valleys with a barrier of under 15 meV between them count as one. Where two bands cross, the interpolation can make the crossing look like a valley.", "The electrons are so heavy that their band is probably the f band of U, so these values are unreliable.", "The sums count the calculated bands' states within 1.2 eV of the band edges, with BoltzTraP2's limit on the Fermi function's argument (fd._FD_XMAX) set to 60. For the second set, our script finds the mean squared velocity at each energy in bins of 0.005 meV, on up to eight randomly shifted k-meshes.", "BoltzTraP2 interpolated the bands from 261 k-points that symmetry leaves distinct, and misses further points near the edges by about 1 meV. The crystal's lattice planes lie up to 9.4 Å apart, so each k-point near a band edge was put on a line of 16 across the zone, at right angles to those planes. As a check, the sums were repeated with lines of half as many, and with a Fourier series that is smoother from one line to the next, each time with other random shifts. That changes the given tables of Seebeck coefficients and conductivities by 2% or less, with a coefficient's size taken as at least 86 μV/K and at most 500.", "The values without an axis are for grains of all orientations side by side. It can conduct under 5% as well along c as it does at best, so the coefficient there is of little use.", "The highest power factor is sought among the dopings of 10¹⁷ to 10²¹ per cm³ that give the coefficient the carriers' own sign, and leave the Fermi level within 0.5 eV of the gap. At 600 and 900 K it is still rising at one of those limits."]}, "run_times": {"this_property": ["r²SCAN+SOC single point with band energies, 4 runs (34 atoms, 32 k-points): from 22 s (bands at 24 k-points) to 68 s (bands at 28 k-points) on 16 vCPUs, summing to 3.2 min.", "Gaussian-process model of a hybrid's correction to the bands, 4 runs: 1 to 2 s each on 4 vCPUs (AMD EPYC), summing to 6 s.", "HSE06+SOC single point with band energies, 6 runs (34 atoms, 12 k-points, light settings): from 8.2 min (bands at 5 k-points) to 36 min (bands at 9 k-points) on 32 vCPUs (Intel Xeon), summing to 99 min.", "r²SCAN+SOC single point with band energies, 3 runs (34 atoms, 32 k-points): from 5.8 min to 17 min (both of those: bands at 70 k-points) on 16 vCPUs (Intel Xeon), summing to 29 min.", "BoltzTraP2, band interpolation and Boltzmann transport, 3 runs (34 atoms, 22 bands): from 18 s to 22 s (both of those: 261 irreducible k-points) on 4 vCPUs (AMD EPYC), summing to 59 s.", "BoltzTraP2, band interpolation and search for valleys (34 atoms, 22 bands, 58 irreducible k-points): 3 s on 4 vCPUs (AMD EPYC).", "Together these used 61 vCPU-hours."]}}